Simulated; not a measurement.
{"formula": "AgMg2GaS4", "space_group": "I-42m", "property": "point defect", "of": {"defect": "Li on Mg's site"}, "method": {"name": "r²SCAN supercell at one k-point, searched from several starting structures in PBEsol, corrected for its size, and set against HSE06's band edges", "program": "VASP 6.6.1, with our DFT code for the band edges and the permittivity, and pydefect 0.10.1 for the correction", "known_error": "Twenty-four acceptors' levels were 0.26 eV from measured ones on average, and mostly too deep, and localised holes were up to 0.8 eV too deep; formation energies were 0.5 eV off for Schottky and Frenkel pairs, nearly all in halides, and a like calculation of neutral oxygen vacancies was 0.8 eV off."}, "notes": ["The remaining notes are on the crystal's structure and ground state.", "r²SCAN puts Cu's and Ag's filled d levels too high, so such a compound's gap is typically 0.6 to 1.1 eV too narrow, and can close."], "caution": "Some of these results are doubtful; see the notes after them.", "values": {"host_band_gap_eV": 3.27, "stable_charges": [0, -1], "further_charges_may_be_stable": true, "transition_levels": [{"charges": "0/-1", "above_valence_band_eV": 0.85, "below_conduction_band_eV": 2.42, "kind": "hole localised at the defect"}], "formation_energy_with_fermi_level_at_valence_band_top_eV": {"+1": 1.17, "0": 0.93, "-1": 1.78}, "formation_energy_with_fermi_level_in_mid_gap_eV": 0.14, "growth_for_these_energies": {"favours_the_defect": "most", "chemical_potentials_from_elements_at_0_K_eV": {"Li": -2.42, "Mg": -3.32}, "in_equilibrium_with": ["the phases into which the crystal would decompose, in its place", "solid MgS from the Materials Project", "solid AgGaS₂ from the Materials Project", "solid AgS₂ (structure by analogy)", "solid Ag₂S from the Materials Project", "solid LiAgGa₂S₄ from OQMD"]}, "unpaired_electrons": {"0": 1, "-1": 0}, "capture_of_a_carrier": {"charge_before": 0, "captures": "electron", "zero_phonon_line_eV": 2.42, "relaxation_energy_eV": 0.31, "mean_phonon_energy_meV": 34, "huang_rhys_factor": 9.0, "classical_barrier_to_nonradiative_capture_eV": 3.61, "emission_peak_if_radiative_eV": 2.11, "emission_width_at_300_K_eV": 0.32}}, "structure": {"cell": {"a": 5.737, "c": 10.749}, "sites": [["Ag", "2a", 0, 0, 0], ["Mg", "4d", 0, 0.5, 0.25], ["Ga", "2b", 0, 0, 0.5], ["S", "8i", 0.2285, 0.2285, 0.3763]], "relaxed_in": "r²SCAN", "starting_structure": "a calculated one from the Alexandria database"}, "ground_state": {"method": "r²SCAN", "program": "our DFT code", "energy_above_hull_meV_per_atom": 12, "magnetic_order": "none"}, "notes_on_the_results": {"notes": ["Charges from +3 to −1 were calculated, in a supercell of 48 atoms whose images lie 10.5 Å apart. There, at one mean-value k-point, away from Γ, VASP relaxed 14 defect structures with PBEsol, and then, with r²SCAN, the best at each charge that the defect held. A relaxation stops, often at its first step in the second functional, once it is predicted to gain under 4 meV more in the first or 8 meV in the second, and that gain is counted. One that runs out of steps may have up to 50 meV left. The size correction (after Kumagai and Oba) uses a static permittivity of 7.3.", "Aligned by the mean electrostatic potential, HSE06's valence-band top lies 0.54 eV below r²SCAN's, and its conduction-band bottom 0.13 eV above r²SCAN's, whose gap is 2.60 eV with the supercell's settings. Unless it is said below, a deep level stays put while those edges move, so its depth changes by that edge's shift.", "At the level (0/−1) the hole is localised on and around one Ag (one with 4 S neighbours). Its energy is taken from the orbital that it empties, in the distorted cell with that orbital filled, since r²SCAN would spread it out, and moves with the valence-band top from r²SCAN to HSE06. It isn't known whether the defect can turn positive, since no starting structure put a second hole into the first one's distortion.", "At a charge of −1, it has 4 S at 2.41 Å, where Mg had 4 S at 2.45 Å. At a charge of 0 the defect has the localised hole. 39% of its orbital is on one Ag, with 34% in all on two S nearby. The Ag's 4 bonds to S, of 2.54 to 2.60 Å, shorten by between 0.00 and 0.10 Å.", "At a charge of +1 it or the atoms near it can rearrange, but the best such structure that was found misses being stable by 0.24 eV where it comes nearest: it has 4 S at 2.28 to 2.45 Å, where Mg had 4 S at 2.45 Å, and lies 0.4 Å off the site, and one S atom has moved 1.2 Å off its site, and two S have formed a bond of 2.11 Å.", "These energies put the crystal 12 meV per atom above its competing phases of other formulas, which is within the functional's error, so it is taken as level with them, which narrows the chemical potentials' range or fixes them.", "At a charge of 0 the defect can capture an electron from the conduction-band bottom, which frees 2.42 eV. The atoms then move, by 2.4 amu^½ Å in mass-weighted distance, and give 0.31 eV to phonons, so the emission peaks at 2.11 eV. Of that relaxation, 0.13 eV is the correction for the cell's size, mostly for the ions' polarisation beyond it. The motion and its forces are only those within the cell. By the forces that set off that motion, the phonons' mean energy is 34 meV, and so the Huang–Rhys factor is 9.0. That makes the band 0.24 eV wide at half its height in the cold, and 0.32 eV at 300 K. The two states' parabolas cross 3.6 eV up, which is the classical barrier to capture without light. Any error in HSE06's gap passes into these energies. Stiff modes rule the phonons' mean energy, so the Huang–Rhys factor is a lower bound. In our tests in GaN, this method's emission peaks were 0.15 to 0.9 eV too low.", "By this method a hole also traps itself in the perfect crystal, by perhaps 0.17 eV, so no more than the rest of its depth binds it to the defect.", "With the Fermi level less than 1.49 eV below the conduction-band bottom its energy is below zero, so it would form until it had pushed the Fermi level back.", "Only the nearest neighbours are listed, so longer bonds may be left out. HSE06 often makes so wide a gap too narrow, by a few tenths of an eV or, in the widest, by over 2 eV, so levels may lie further from one edge or both than is given, and one just inside the true gap may be missed. The edges' error also passes into the formation energies of charged states, and of those with a shallow or localised carrier."]}, "run_times": {"this_property": ["Our DFT code, r²SCAN single point (8 atoms, 75 k-points): 8 s on 4 vCPUs (Intel Xeon Platinum 8488C).", "Our DFT code, HSE06 single point with band energies (8 atoms, 75 k-points, bands at 1 k-point): 30 s on 16 vCPUs (AMD EPYC).", "Our DFT code, r²SCAN single point with band energies (8 atoms, 5×5×5 k-mesh, bands at 4 k-points): 5 s on 4 vCPUs (Intel Xeon 6975P-C).", "Our DFT code, r²SCAN DFPT Γ-point phonons, permittivity and Born charges with their ground state (8 atoms, 5×5×5 k-mesh, further k-points of its own for the field's response): 43 s on 4 vCPUs (AMD EPYC 9R45).", "pydefect, finite-size charge corrections, 21 runs: 2 to 5 s each on 4 vCPUs, summing to 57 s.", "Its runs, timed or not, include those on the perfect crystal, and any on an element, but not those behind its hull of competing phases."]}}